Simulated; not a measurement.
{"material": "amorphous Zr₃₁Ti₂₈Al₂₃Lu₁₈ oxide", "family": "amorphous high-κ oxides", "design": {"base": "Ti", "second": "Lu", "second_percent": 18, "third": "Al", "third_percent": 23, "fourth": "Zr", "fourth_percent": 31, "nitrogen": 0}, "nominal_atomic_percent": {"Al": 8.23, "Lu": 6.44, "O": 64.22, "Ti": 10.02, "Zr": 11.09}, "method": "One cell of this glass, which learned potentials quenched from the melt and DFT then relaxed. One cell's values scatter about the glass's. Springs kept the hot anions from pairing. So fast a quench leaves more disorder than a real glass has, and the composition may really crystallise or unmix. VASP then calculated the cells in r²SCAN+rVV10 at one k-point, without spin. A cell counts as relaxed if no force is over 0.15 eV/Å. A learned potential proposes how the ions follow a strain or a field, and directions in which it slides are pinned. That can leave one cell's modulus a fifth too high. The moduli are Voigt's averages, an upper bound. Neighbours are counted within 1.32 times the cation's usual distance to its three nearest anions, and their means are over the cations. The mean bond length averages each kind of bond's median. The formation energy is from the elements' crystals and molecules, whose runs had their own cutoff and k-meshes, with no correction. The electrons' responses are plain r²SCAN's. The spectrum is of independent electrons on a finer mesh, with the empty bands raised by HSE06's shift. Tauc's line is fitted where α is 30,000 to 200,000 per cm, and no gap is given where it ends well below the cells' lowest transitions. The index is at 633 nm, from ε∞ in a finite field, with that spectrum's dispersion.", "check_against_measurements": {"summary": "Against measurements on dense films and bulk glasses of oxides and oxynitrides, this method's mean error, and its root-mean-square error in a change, were: density 1% low and 5% (45 cases); Young's modulus 18% low and 21% (29 cases); index 1% high and 3% (34 cases); dielectric constant κ 3% low and 37% (76 cases); Tauc gap 13% low and 23% (31 cases, and 1 with no value). Over amorphous materials of all sorts, they were 1% high and 2% for 50 bond lengths, and 1% high and 13% for 53 coordination numbers. No formation energy or thermal conductivity was compared.", "properties": {"density": {"bar": "met", "least_change_taken_as_resolved": "12%"}, "Young's modulus": {"bar": "missed, with an error in a change of 21% (23% among films), against a bar of 11% and 64% for predicting no change", "least_change_taken_as_resolved": "26%"}, "refractive index": {"bar": "missed, with an error in a change of 4.1% among films, against a bar of 3.5% and 19% for predicting no change", "least_change_taken_as_resolved": "7%"}, "dielectric constant κ": {"bar": "missed, with an error in a change of 37% (45% among films), against a bar of 15% and 90% for predicting no change", "least_change_taken_as_resolved": "57%"}, "Tauc gap": {"bar": "missed, with an error in a change of 23%, against a bar of 9% and 39% for predicting no change", "least_change_taken_as_resolved": "26%"}, "mean bond length": {"bar": "missed, with an error in a change of 2.7% among films, against a bar of 2% and 22% for predicting no change", "least_change_taken_as_resolved": "4%"}, "mean coordination number": {"bar": "missed, with an error in a change of 13% (15% among films), against a bar of 10% and 69% for predicting no change", "least_change_taken_as_resolved": "17%"}}}, "known_limit": "In the comparison with measurements, five of nine films with much La or Zr had a calculated κ of 1.6 to 1.8 times the measured one, though two of LaLuO₃ had a third too little. So a rise in κ that comes from adding either may not be real.", "atoms_in_the_cell": {"Al": 9, "Lu": 7, "O": 66, "Ti": 10, "Zr": 11}, "density_g_per_cm3": 5.45, "youngs_modulus_gpa": 121.865, "mean_coordination": 5.757, "mean_bond_length_angstrom": 2.036, "formation_energy_ev_per_atom": -3.499, "bulk_modulus_gpa": 112.523, "shear_modulus_gpa": 46.179, "failures": [], "structure_from_the_learned_potential": {"cubic_cell_side_angstrom": 10.709, "positions_angstrom": {"Al": [[8.53, 0.483, 10.055], [0.916, 4.607, 6.805], [8.861, 5.958, 7.859], [7.463, 7.928, 5.928], [7.459, 6.16, 10.513], [1.895, 4.959, 9.924], [3.71, 7.814, 10.61], [4.633, 8.409, 2.749], [2.102, 0.03, 6.452]], "Lu": [[3.48, 10.592, 9.138], [9.487, 3.892, 0.241], [4.327, 8.623, 6.15], [4.127, 2.758, 6.486], [6.703, 0.408, 7.179], [5.494, 6.017, 8.047], [5.418, 0.808, 1.276]], "O": [[1.461, 3.248, 9.652], [8.884, 2.954, 2.191], [2.377, 9.016, 10.218], [3.418, 10.307, 5.162], [8.49, 9.18, 3.159], [4.18, 1.658, 10.287], [8.522, 7.087, 4.807], [7.964, 10.14, 8.688], [10.043, 5.491, 6.658], [9.764, 6.183, 2.713], [0.224, 2.941, 7.21], [6.6, 9.474, 5.663], [6.103, 5.143, 9.879], [2.988, 9.406, 2.591], [7.821, 7.469, 0.99], [7.15, 10.647, 0.243], [2.712, 6.98, 6.342], [2.356, 3.803, 2.311], [6.604, 1.779, 2.826], [9.386, 9.731, 5.912], [4.289, 7.131, 1.444], [1.482, 5.452, 8.257], [0.603, 0.03, 2.552], [5.253, 4.641, 2.382], [0.178, 7.993, 8.525], [2.356, 6.607, 10.368], [2.955, 1.222, 7.474], [4.837, 9.388, 0.066], [0.33, 0.299, 7.462], [8.412, 7.653, 7.404], [5.928, 6.953, 6.093], [8.785, 3.426, 5.326], [8.441, 1.63, 6.989], [5.364, 9.861, 8.248], [1.759, 0.777, 10.19], [3.29, 1.166, 2.045], [6.021, 2.366, 7.927], [0.384, 2.775, 4.1], [3.52, 5.162, 4.051], [6.245, 7.402, 3.245], [7.799, 4.87, 1.052], [0.506, 5.105, 0.446], [0.998, 0.273, 5.029], [0.889, 5.301, 4.771], [5.734, 4.073, 5.618], [2.392, 3.899, 6.11], [3.142, 2.135, 4.454], [4.257, 4.306, 8.113], [6.725, 7.529, 9.426], [4.122, 7.482, 8.816], [9.155, 0.862, 3.995], [0.389, 2.246, 1.141], [7.433, 4.982, 3.677], [0.901, 8.1, 4.411], [0.086, 8.213, 1.154], [7.513, 4.843, 7.36], [10.126, 10.397, 10.032], [9.197, 2.093, 9.733], [5.587, 9.975, 2.882], [2.037, 6.452, 2.533], [3.473, 4.276, 0.169], [3.989, 7.62, 4.247], [6.338, 2.779, 0.585], [2.579, 9.334, 7.451], [8.907, 5.626, 9.564], [6.305, 1.468, 5.42]], "Ti": [[3.577, 5.259, 1.928], [0.5, 6.524, 1.603], [7.261, 3.28, 6.424], [2.211, 3.627, 4.253], [8.014, 7.409, 2.722], [10.263, 1.909, 2.73], [2.61, 0.16, 3.537], [6.369, 9.234, 9.732], [6.993, 3.634, 2.148], [2.178, 6.789, 4.561]], "Zr": [[0.387, 1.728, 8.951], [10.281, 9.552, 4.118], [2.457, 2.448, 0.715], [2.073, 7.434, 8.328], [9.426, 5.295, 4.624], [9.705, 9.332, 7.882], [5.225, 3.359, 9.632], [7.016, 0.206, 3.981], [5.572, 5.69, 4.308], [10.048, 1.663, 5.844], [0.938, 9.894, 0.63]]}}, "structure_relaxed_by_dft": {"cubic_cell_side_angstrom": 10.687, "positions_angstrom": {"Al": [[8.578, 0.428, 10.067], [0.93, 4.598, 6.744], [8.863, 5.944, 7.846], [7.5, 7.954, 5.898], [7.462, 6.133, 10.487], [1.918, 4.943, 9.867], [3.777, 7.801, 10.542], [4.561, 8.414, 2.733], [2.042, 0.019, 6.446]], "Lu": [[3.46, 10.555, 9.12], [9.543, 3.879, 0.26], [4.338, 8.622, 6.19], [4.129, 2.704, 6.446], [6.736, 0.422, 7.167], [5.494, 5.985, 7.977], [5.39, 0.791, 1.253]], "O": [[1.387, 3.259, 9.665], [8.829, 2.929, 2.191], [2.389, 8.961, 10.224], [3.393, 10.296, 5.171], [8.392, 9.17, 3.161], [4.152, 1.65, 10.243], [8.573, 7.133, 4.77], [7.986, 10.108, 8.675], [10.018, 5.463, 6.633], [9.74, 6.064, 2.71], [0.258, 2.924, 7.145], [6.586, 9.475, 5.649], [6.089, 5.145, 9.846], [2.897, 9.399, 2.56], [7.848, 7.421, 0.994], [7.159, 10.62, 0.248], [2.743, 6.943, 6.329], [2.353, 3.814, 2.313], [6.57, 1.779, 2.823], [9.349, 9.678, 5.898], [4.278, 7.135, 1.431], [1.472, 5.418, 8.209], [0.551, 0.073, 2.555], [5.242, 4.641, 2.374], [0.189, 7.901, 8.513], [2.511, 6.549, 10.232], [2.858, 1.236, 7.475], [4.847, 9.375, 0.068], [0.316, 0.263, 7.426], [8.405, 7.629, 7.389], [5.967, 6.967, 6.047], [8.726, 3.405, 5.279], [8.445, 1.686, 7.025], [5.363, 9.899, 8.231], [1.725, 0.775, 10.206], [3.269, 1.16, 2.042], [5.997, 2.361, 7.92], [0.361, 2.767, 4.115], [3.509, 5.166, 4.029], [6.193, 7.41, 3.214], [7.792, 4.842, 1.044], [0.554, 5.195, 0.417], [0.974, 0.247, 5.006], [0.897, 5.271, 4.773], [5.702, 4.111, 5.634], [2.429, 3.904, 6.078], [3.105, 2.107, 4.435], [4.211, 4.292, 8.103], [6.744, 7.522, 9.415], [4.182, 7.564, 8.699], [9.11, 0.844, 4.005], [0.405, 2.331, 1.208], [7.414, 5.07, 3.672], [0.89, 8.061, 4.419], [0.056, 8.25, 1.36], [7.502, 4.857, 7.33], [10.138, 10.278, 10.04], [9.239, 2.042, 9.75], [5.51, 9.964, 2.889], [2.044, 6.447, 2.523], [3.465, 4.244, 0.169], [3.963, 7.641, 4.247], [6.303, 2.764, 0.581], [2.537, 9.314, 7.436], [8.907, 5.586, 9.541], [6.272, 1.499, 5.419]], "Ti": [[3.568, 5.259, 1.902], [0.468, 6.522, 1.662], [7.244, 3.281, 6.41], [2.191, 3.631, 4.236], [7.944, 7.357, 2.736], [10.214, 1.908, 2.737], [2.584, 0.184, 3.568], [6.378, 9.228, 9.698], [6.95, 3.619, 2.112], [2.192, 6.781, 4.555]], "Zr": [[0.42, 1.715, 8.886], [10.216, 9.491, 4.076], [2.446, 2.44, 0.724], [2.094, 7.386, 8.295], [9.392, 5.275, 4.623], [9.71, 9.26, 7.882], [5.198, 3.356, 9.602], [6.975, 0.2, 3.959], [5.538, 5.703, 4.313], [10.013, 1.647, 5.815], [0.996, 9.841, 0.694]]}}, "run_times": ["melt and quench on the learned potential PET-MAD-S 1.6 (with VASP's single points, to correct its pressure), 6 runs (98 to 103 atoms): 5,291 to 14,335 s each on 4 vCPUs (AMD EPYC).", "r²SCAN+rVV10 relaxation in VASP, 6 runs (98 to 103 atoms): 1,260 to 8,459 s each on 16 vCPUs (AMD EPYC, Intel Xeon).", "r²SCAN response to a field in VASP, 4 runs (98 to 103 atoms): 2,569 to 4,281 s each on 16 vCPUs (AMD EPYC, Intel Xeon).", "r²SCAN+rVV10 force constants in VASP, 4 runs (98 to 103 atoms): 828 to 2,090 s each on 16 vCPUs (AMD EPYC, Intel Xeon).", "r²SCAN+rVV10 elastic constants in VASP, 6 runs (98 to 103 atoms): 1,779 to 2,855 s each on 16 vCPUs (AMD EPYC, Intel Xeon).", "HSE06 levels in VASP, 4 runs (98 to 103 atoms): 230 to 601 s each on 16 vCPUs (AMD EPYC, Intel Xeon).", "r²SCAN optical spectrum in VASP, 4 runs (98 to 103 atoms): 699 to 2,424 s each on 16 vCPUs (AMD EPYC, Intel Xeon)."]}